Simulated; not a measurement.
{"material": "amorphous Ge₃₅Te₅₀Se₁₅", "nominal_atomic_percent": {"Ge": 35.0, "Se": 15.0, "Te": 50.0}, "how_its_cells_were_made": "A learned potential (a NEP) cooled 6 melts of about 100 atoms (starting temperature 1200 K) at 0.7 K/ps, under 0.3 GPa, and another, PET-MAD, annealed them. VASP, in r²SCAN+rVV10 without spin, then relaxed each glass's atoms and volume at 0 K. The melts were cooled under a load, which was chosen to bring six trial glasses near their measured densities. So fast a quench leaves more disorder than a real glass has, and the composition may really crystallise or unmix.", "cell": "Number 3 of 6. One cell's values scatter about the glass's.", "atoms_in_the_cell": {"Ge": 35, "Se": 15, "Te": 50}, "structure": {"method": "A learned potential's quench, last relaxed in r²SCAN+rVV10 by our DFT code.", "cubic_cell_side_angstrom": 14.859, "positions_angstrom": {"Ge": [[0.44, 11.86, 13.82], [6.51, 7.03, 1.75], [11.8, 14.7, 2.32], [10.63, 3.71, 8.36], [9.34, 13.16, 14.76], [6.31, 7.78, 5.53], [0.65, 10.18, 0.78], [3.81, 9.1, 2.96], [0.59, 14.64, 6.52], [14.29, 11.18, 7.23], [7.37, 5.8, 13.85], [13.28, 8.3, 2.89], [6.6, 12.58, 9.72], [4.33, 14.77, 5.36], [0.67, 1.72, 9.53], [12.34, 9.12, 9.64], [10.85, 3.54, 4.66], [1.69, 1.76, 3.38], [14.07, 2.71, 11.41], [4.6, 2.91, 8.83], [7.5, 1.34, 9.59], [1.47, 11.49, 5.64], [5.92, 14.44, 12.8], [8.53, 8.9, 7.93], [6.73, 11.82, 6.18], [11.34, 3.54, 1.17], [4.97, 2.24, 3.1], [10.3, 3.94, 12.33], [8.23, 14.38, 4.21], [11.39, 10.99, 12.45], [7.93, 0.89, 1.9], [2.42, 8.92, 12.45], [1.97, 0.7, 12.99], [0.9, 7.72, 0.54], [12.13, 8.81, 5.73]], "Se": [[11.08, 7.99, 3.76], [9.86, 4.52, 2.75], [8.63, 6.97, 0.66], [6.55, 2.82, 1.43], [8.18, 3.55, 13.42], [13.84, 6.54, 1.41], [3.35, 9.79, 14.33], [3.18, 3.73, 3.07], [3.67, 0.22, 2.82], [6.06, 9.33, 2.16], [13.29, 10.38, 1.79], [7.29, 7.24, 11.96], [6.02, 1.8, 5.17], [1.57, 14.7, 10.83], [9.64, 4.71, 6.35]], "Te": [[9.58, 1.26, 8.04], [13.26, 4.09, 8.05], [13.25, 0.16, 7.98], [6.68, 13.75, 0.39], [2.33, 11.19, 2.56], [6.81, 6.92, 7.91], [5.02, 6.26, 11.2], [4.39, 1.75, 13.01], [1.81, 5.34, 8.42], [13.88, 5.23, 10.54], [10.24, 1.23, 0.41], [11.19, 11.57, 9.72], [13.62, 2.73, 2.3], [5.76, 12.61, 3.96], [0.79, 10.77, 11.51], [8.25, 0.03, 11.7], [2.56, 6.93, 2.38], [2.65, 3.66, 10.51], [2.22, 13.06, 7.81], [10.85, 0.88, 4.67], [14.6, 8.19, 5.18], [5.3, 0.31, 8.59], [8.7, 13.23, 6.99], [11.59, 1.81, 11.53], [6.75, 3.78, 9.93], [11.0, 7.61, 7.87], [11.77, 11.31, 6.25], [0.05, 13.4, 4.32], [4.95, 12.25, 11.81], [5.13, 11.07, 8.05], [9.82, 5.41, 10.22], [14.73, 8.92, 8.65], [1.24, 6.65, 13.05], [11.76, 5.23, 14.04], [1.92, 1.94, 6.09], [4.97, 5.85, 0.03], [12.08, 8.47, 12.13], [3.93, 8.83, 5.57], [8.39, 10.29, 10.17], [0.4, 2.63, 13.76], [8.2, 9.69, 5.36], [12.83, 12.85, 13.65], [2.07, 13.66, 14.77], [4.14, 4.71, 6.96], [9.84, 12.66, 2.57], [13.37, 4.23, 4.59], [3.88, 8.6, 10.35], [6.7, 5.74, 4.01], [9.07, 10.75, 13.55], [13.97, 12.76, 9.46]]}}, "density": {"method": "The volume that VASP's r²SCAN+rVV10 gave after the learned potential's quench.", "known_error": "It was about 4% under the measured density in 32 chalcogenide glasses and films.", "g_per_cm3": 5.12}, "thermal_conductivity": {"method": "Calculated by the harmonic theory of Allen and Feldman, in r²SCAN+rVV10 without spin, by our plane-wave PAW DFT code. That relaxed the cell's atoms again at its volume, to 0.003 eV/Å, and found its force constants by perturbation theory, at 300 eV and Γ. They were interpolated to 4×4×4 wavevectors, with the long-ranged forces of the Born charges. A mode's diffusivity sums its couplings to the others by the heat flux, and we gave that sum's delta function a Gaussian's standard deviation of 0.31 meV, which is four spacings of the lower half of the modes. The modes have Bose–Einstein statistics, and the structure is frozen at every temperature. Anharmonicity, the long free paths of sound waves, any electrons' heat and a film's interfaces are left out.", "known_error": "It usually reads low, and it failed its check on changes. For about 35 chalcogenide glasses and films at room temperature, it gave a median of about 0.75 of the measured value, and 0.6 to 1.15 for eight in ten. Most bulk selenides read about 0.7, as did Ge₂Sb₂Te₅, the best-measured film, while one laboratory's films and two Te-rich glasses mostly read high. It followed the changes among bulk Ge–Ga–Se glasses, but among like tellurides it did worse than assuming none. Other temperatures are unchecked, and many such glasses soften or crystallise below 600 K.", "at_300_k_w_per_m_k": 0.134, "along_x_y_and_z_at_300_k_w_per_m_k": [0.129, 0.114, 0.16], "by_temperature_w_per_m_k": {"100 K": 0.126, "150 K": 0.131, "200 K": 0.133, "250 K": 0.134, "300 K": 0.134, "400 K": 0.135, "500 K": 0.135, "600 K": 0.135}}, "dielectric_response": {"method": "Perturbation theory in r²SCAN+rVV10 by our DFT code, on one shifted k-point, with the ions' part from the harmonic modes at Γ. One soft mode can dominate that part in a cell.", "known_error": "These weren't checked against measurements, and defect levels in a quenched cell's gap can inflate them. In 99 chalcogenide cells the electronic constant was a median 6% above that of a method in VASP, and the static one 9%. In this cell, the program warned that the k-points may be too few for this response.", "electronic_dielectric_constant": 15.0, "static_dielectric_constant": 26.8, "mean_born_charges_e": {"Ge": 2.12, "Se": -1.74, "Te": -0.96}}, "run_times": ["r²SCAN+rVV10 relaxation, perturbation theory with a field and Allen–Feldman sums in our DFT code (100 atoms): 2,659 s on 16 vCPUs (AMD EPYC)."]}